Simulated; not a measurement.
{"formula": "MgGaBO4", "space_group": "Cmcm", "property": "orbital make-up of the electronic states", "method": {"name": "r²SCAN, with Löwdin's projections of the states", "program": "our DFT code", "known_error": "In our tests on 61 crystals, our DFT code and VASP agreed within 0.05 eV on a centre and 1 point on a share nine times in ten, but another choice of orbitals often changes a share by 10 to 60% of itself, and typically moves a centre by 0.1 eV, or by 0.3 for an early metal's d and 0.7 for a metal's p."}, "notes": ["Our DFT code projects the states on free atoms' orbitals, made orthogonal by Löwdin's method, and our own script averages over energy, so counts and shares are approximate.", "A shell's centre is the mean energy of the middle 80% of its filled states, over all its element's atoms, and its marks are the means around their 10% and 90% points. Its count includes its share of the bonds, so a formally empty shell has one too.", "What a shell has below the lowest energy that is counted, as in the 2s bands of N, O and F, is left out, so its count can be short.", "Energies are from the valence-band top, and states are counted down to −12 eV, or −17 for Ga 4s. A shell may have gaps between its marks, so its centre is a mean and needn't be a level. Weight in a distant band can pull a mark far out, and the centre too.", "The shares of the highest filled and the lowest empty state are means over any states that are degenerate with them. Those within 0.3 eV can differ, since a flatter band nearby can outweigh that state.", "The rest of the states lies in shells that aren't named, such as most elements' outer s, or in no orbital, as between the atoms. At the lowest empty state it is so large that the named shells are a poor description. Most metals' empty p shells aren't projected on, so their neighbours' counts and shares take in part of that weight.", "The remaining notes are on the crystal's structure and ground state.", "The gap in r²SCAN is typically 20 to 30% too narrow, by our tests."], "caution": "The crystal's structure or ground state is in some doubt; see the notes after the results.", "values": {"filled_shells": {"Ga 4s": {"electrons_per_atom": 0.5, "centre_eV": -6.12, "lower_mark_eV": -7.9, "upper_mark_eV": -3.7}, "Ga 4p": {"electrons_per_atom": 0.8, "centre_eV": -4.15, "lower_mark_eV": -6.6, "upper_mark_eV": -2.0}, "B 2p": {"electrons_per_atom": 1.0, "centre_eV": -5.28, "lower_mark_eV": -6.6, "upper_mark_eV": -3.6}, "O 2p": {"electrons_per_atom": 5.1, "centre_eV": -3.17, "lower_mark_eV": -6.5, "upper_mark_eV": -0.9}}, "shares_within_0.3_eV_of_the_valence_band_top_percent": {"O 2p": 99, "the rest": 1}, "shares_within_0.3_eV_of_the_conduction_band_bottom_percent": {"Ga 4s": 43, "O 2p": 11, "Ga 4p": 5, "B 2p": 3, "the rest": 38}, "shares_of_the_highest_filled_state_percent": {"O 2p": 99, "the rest": 1}, "shares_of_the_lowest_empty_state_percent": {"Ga 4s": 44, "O 2p": 9, "Ga 4p": 4, "B 2p": 2, "the rest": 41}}, "structure": {"cell": {"a": 5.386, "b": 8.219, "c": 5.667}, "sites": [["Mg", "4a", 0, 0, 0], ["Ga", "4c", 0, 0.3483, 0.25], ["B", "4c", 0, 0.6474, 0.25], ["O", "8f", 0, 0.2493, 0.5413], ["O", "8g", 0.2208, 0.5286, 0.25]], "relaxed_in": "r²SCAN", "starting_structure": "a calculated one from the Alexandria database"}, "ground_state": {"method": "r²SCAN", "program": "our DFT code", "energy_above_hull_meV_per_atom": 98, "magnetic_order": "none"}, "notes_on_the_results": {"notes": ["The remaining notes are on the crystal's structure and ground state.", "The crystal lies 98 meV per atom above another structure of this formula, one from the Materials Project in space group Pnma."]}, "run_times": {"this_property": ["Our DFT code, r²SCAN single point with density of states (14 atoms, 180 k-points, 1,440-point k-mesh for the density of states): 7 s on 16 vCPUs (AMD EPYC)."]}}